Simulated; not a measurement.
{"formula": "Cs(NH3)2Se", "space_group": "Cmcm", "property": "one free layer's structure and bands, and the energy to peel it off the crystal", "method": {"name": "r²SCAN+rVV10", "program": "dft", "known_error": "In our tests its exfoliation energies lay within the wide scatter of measurements for three crystals and 35% under the one measurement for a fourth, and of gapless layers only graphene has been compared, whose work function it put 0.3 eV too low."}, "notes": ["Energies are for each Å² that the layer has in the crystal.", "The layers touch through hydrogen atoms and may be held by hydrogen bonds, which hold none of the crystals in our tests.", "The layer's values leave out spin–orbit coupling.", "The shortest contact between the crystal's layers is H–H.", "The layer was relaxed with about 14 Å of vacuum between its images, keeping its symmetry, and wasn't tested for distortions or unstable vibrations. Its cell is converged to about 0.3% by its stress, with any steps made between relaxations in fixed cells.", "The space group and the ground state are the bulk crystal's, as are the sizes of the errors in the later notes, though their warnings about the method hold for the layer too."], "caution": "The crystal's structure or ground state is in some doubt; see the notes after the results.", "values": {"exfoliation_energy_meV_per_Å2": 34.9, "exfoliation_energy_meV_per_atom": 86, "exfoliation_energy_without_relaxing_the_layer_meV_per_Å2": 44.4, "layer_band_gap_eV": 0.0, "layer_work_function_eV": 1.77, "layer_magnetic_order": "none", "layer_thickness_between_outermost_nuclei_Å": 5.71, "layer_strain_when_freed_percent": {"least": -7.8, "greatest": 1.1}, "layer_spacing_in_the_crystal_Å": 5.07, "shortest_contact_between_layers_Å": 2.47}, "structure": {"free_layer": {"layer_group_in_its_standard_setting": "pmam", "cell": {"a": 5.287, "b": 8.64, "gamma": 90.0}, "columns": ["element", "x", "y", "height_Å"], "atoms": [["Cs", 0.25, 0.161, 0.0], ["Cs", 0.75, 0.839, 0.0], ["N", 0.25, 0.856, -2.233], ["N", 0.75, 0.144, -2.233], ["N", 0.25, 0.856, 2.233], ["N", 0.75, 0.144, 2.233], ["H", 0.0977, 0.8528, -2.853], ["H", 0.4023, 0.8528, -2.853], ["H", 0.5977, 0.1472, -2.853], ["H", 0.9023, 0.1472, -2.853], ["H", 0.25, 0.7506, -1.738], ["H", 0.75, 0.2494, -1.738], ["H", 0.25, 0.7506, 1.738], ["H", 0.75, 0.2494, 1.738], ["H", 0.0977, 0.8528, 2.853], ["H", 0.4023, 0.8528, 2.853], ["H", 0.5977, 0.1472, 2.853], ["H", 0.9023, 0.1472, 2.853], ["Se", 0.25, 0.5419, 0.0], ["Se", 0.75, 0.4581, 0.0]], "relaxed_in": "r²SCAN+rVV10"}, "bulk_crystal": {"cell": {"a": 10.137, "b": 9.367, "c": 5.227}, "sites": [["Cs", "4c", 0, 0.1627, 0.25], ["N", "8g", 0.1987, 0.8746, 0.25], ["H", "8g", 0.1657, 0.771, 0.25], ["H", "16h", 0.24, 0.3889, 0.0972], ["Se", "4c", 0, 0.5428, 0.25]], "relaxed_in": "r²SCAN+rVV10", "starting_structure": "a calculated one from the Alexandria database"}}, "ground_state": {"method": "r²SCAN+rVV10", "program": "dft", "energy_above_hull_meV_per_atom": 20, "magnetic_order": "none"}, "notes_on_the_results": {"notes": ["The layer's bands touch or nearly do, so in this method any gap is under 0.05 eV.", "The remaining notes are on the crystal's structure and ground state.", "The crystal's relaxation began in space group C2/c with 20 atoms in the primitive cell, and ended within 0.03 Å of the higher symmetry of space group Cmcm.", "The ground state's bands, in r²SCAN+rVV10, touch or overlap only slightly, and that functional can close a real gap."]}, "run_times": {"this_property": ["r²SCAN+rVV10 single point, 4 runs (20 atoms): from 10 s (66 k-points, cell with vacuum) to 65 s (858 k-points) on 16 vCPUs (Intel Xeon), summing to 3.0 min.", "r²SCAN+rVV10 single point (20 atoms, 24 k-points, cell with vacuum): 21 s on 4 vCPUs (Intel Xeon).", "r²SCAN+rVV10 relaxation in a fixed cell, 7 runs (20 atoms, 66 k-points, cell with vacuum): from 19 s (4 steps) to 46 s (8 steps) on 16 vCPUs (Intel Xeon), summing to 3.2 min.", "r²SCAN+rVV10 single point with band energies, 2 runs (20 atoms, 24 k-points, cell with vacuum): 20 s (bands at 90 k-points) and 26 s (bands at 48 k-points) on 16 vCPUs (Intel Xeon).", "Together these used 1.9 vCPU-hours."]}}